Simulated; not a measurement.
{"formula": "MgHgZn2S4", "space_group": "I-42m", "property": "Pockels effect", "method": {"name": "r²SCAN perturbation theory for χ⁽²⁾, the Raman tensors, the Born charges and the vibrations at Γ, in a clamped cell at 0 K and at low optical frequency", "program": "The DFT code, with our own scripts for combining those by Veithen, Gonze and Ghosez's formula", "known_error": "In our tests on ten bulk crystals with gaps over 1.5 eV in r²SCAN, a main entry was typically 16% from the measured one and 0.6 to 1.3 times it, but three or four times off against films of AlN and GaN, and other entries were rougher."}, "notes": ["r is in Voigt's notation, with x, y and z along a, b and c. Symmetry gives the entries that aren't listed, and all change sign in the inverted crystal.", "Each largest value is over all polarisations of the light and directions of the field. The field's sense, which isn't given, is the one that makes r positive, and its parts' signs follow that.", "A field E changes the refractive index n by −n³rE/2.", "The tests that give the known error had no compound of Hg.", "The values leave out spin–orbit coupling.", "The remaining notes are on the crystal's structure and ground state.", "The gap in r²SCAN is typically 20 to 30% too narrow, by our tests."], "structure": {"cell": {"a": 5.544, "c": 11.337}, "sites": [["Mg", "2a", 0, 0, 0], ["Hg", "2b", 0, 0, 0.5], ["Zn", "4d", 0, 0.5, 0.25], ["S", "8i", 0.2406, 0.2406, 0.1358]], "relaxed_in": "r²SCAN", "starting_structure": "a calculated one from the Alexandria database"}, "values": {"largest_r_pm_per_V": 4.48, "largest_n3r_pm_per_V": 58.0, "largest_n3r_over_the_permittivity_along_the_field_pm_per_V": 5.86, "of_the_largest_r": {"light_polarised": "at θ = 57° from z and φ = 45° from x", "field": "at θ = 51° from z and φ = 45° from x", "electrons_part_pm_per_V": 2.43, "ions_part_pm_per_V": 2.05, "clamped_permittivity_along_the_field": 9.89, "vibrations_that_give_most": [{"frequency_cm-1": 69, "part_pm_per_V": 0.74, "kinetic_energy": "51% on Hg, 22% on S, 14% on Mg and 13% on Zn"}, {"frequency_cm-1": 53, "part_pm_per_V": 0.69, "kinetic_energy": "49% on Hg, 37% on Zn and 14% on S"}]}, "r_pm_per_V": {"r63": -4.05, "r41": -3.79}, "electrons_parts_pm_per_V": {"r63": -2.13, "r41": -2.1}, "ions_parts_pm_per_V": {"r63": -1.92, "r41": -1.69}, "refractive_indices_for_light_polarised": {"across c": 2.343, "along c": 2.361}}, "ground_state": {"method": "r²SCAN", "program": "dft", "energy_above_hull_meV_per_atom": 31, "magnetic_order": "none"}, "notes_on_the_results": {"notes": ["The electrons' response keeps r²SCAN's own gap, which is about 2.1 eV on its k-mesh, though a mesh can miss the band edges. The cell is clamped, as above its acoustic resonances, so the part that a piezoelectric strain adds is left out.", "The product n³r is largest for about the same light and field as r.", "The ratio of n³r to the clamped permittivity along the field is largest for about the same light and field as r."]}, "run_times": {"this_property": ["r²SCAN DFPT Raman tensors and χ⁽²⁾ with their ground state (8 atoms, 4×4×4 k-mesh, 9×9×9 k-mesh for the density and further k-points of its own for the field's response): 2.0 min on 16 vCPUs (AMD EPYC).", "r²SCAN DFPT Γ-point phonons, permittivity and Born charges with their ground state (8 atoms, 5×5×5 k-mesh, further k-points of its own for the field's response): 35 s on 16 vCPUs (AMD EPYC).", "Together these used 42 vCPU-minutes."]}}